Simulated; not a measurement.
{"formula": "Nb6Mo3Ru", "space_group": "P2_1/m", "property": "plasma frequency and Fermi velocity", "method": {"name": "r²SCAN", "program": "The DFT code and BoltzTraP2 26.3.1", "known_error": "In our tests on 28 metals, its plasma frequencies missed the measured ones by 13% in the median and were mostly too high, most of all in the magnets Fe and FeSn, at 1.7 and 2.6 times the measured."}, "notes": ["BoltzTraP2 interpolated the bands from 9660 irreducible k-points. The sums over the Fermi surface are at 300 K, without spin–orbit coupling. The plasma frequency is Drude's, unscreened. All electrons are taken to have one mean free path λ, which isn't calculated. Correlations that make electrons heavier are left out."], "values": {"plasma_frequency_eV": 5.4, "rms_fermi_velocity_1e5_m_per_s": 5.62, "resistivity_times_mean_free_path_1e-16_ohm_m2": 10.2, "lowest_plasma_frequency_eV": 5.03, "highest_plasma_frequency_eV": 5.75, "resistivity_times_mean_free_path_along_best_axis_1e-16_ohm_m2": 9.12, "resistivity_times_mean_free_path_along_worst_axis_1e-16_ohm_m2": 11.8}, "structure": {"cell": {"a": 7.898, "b": 4.558, "c": 9.664, "beta": 105.91}, "sites": [["Nb", "2e", 0.0461, 0.25, 0.3985], ["Nb", "2e", 0.252, 0.25, 0.9971], ["Nb", "2e", 0.3505, 0.25, 0.2971], ["Nb", "2e", 0.4469, 0.25, 0.6025], ["Nb", "2e", 0.6512, 0.25, 0.1966], ["Nb", "2e", 0.8541, 0.25, 0.8047], ["Mo", "2e", 0.1519, 0.25, 0.7012], ["Mo", "2e", 0.7483, 0.25, 0.5006], ["Mo", "2e", 0.949, 0.25, 0.1001], ["Ru", "2e", 0.5495, 0.25, 0.9021]], "relaxed_in": "r²SCAN", "starting_structure": "a calculated one from the Alexandria database"}, "ground_state": {"method": "r²SCAN", "program": "dft", "energy_above_hull_meV_per_atom": 7, "magnetic_order": "none"}, "notes_on_the_results": {"notes": ["The plasma frequency is 5.75 eV at 3° from a, 5.40 along b and 5.03 at 3° from the normal to the ab plane, with a root mean square of 5.40. On their own k-mesh, these sums have 0.59 states per eV and atom at the Fermi level.", "The resistivity times λ is 9.12 × 10⁻¹⁶ Ω m² at 2° from a, 10.1 along b and 11.8 at 2° from the normal to the ab plane, with a harmonic mean of 10.2."]}, "run_times": {"this_property": ["r²SCAN single point with band energies, 29 runs (20 atoms, 140 k-points): from 22 s (bands at 64 k-points) to 2.8 min (bands at 690 k-points) on 16 vCPUs, summing to 33 min.", "BoltzTraP2, band interpolation and Boltzmann transport, 4 runs (20 atoms, 14 bands): from 5 s (64 irreducible k-points) to 13 s (1,273 irreducible k-points) on 4 vCPUs (AMD EPYC), summing to 32 s.", "BoltzTraP2, band interpolation and Boltzmann transport, 2 runs (20 atoms, 14 bands): 84 s (3,435 irreducible k-points) and 5.2 min (9,660 irreducible k-points) on 32 vCPUs (AMD EPYC).", "Together these used 12 vCPU-hours."]}}